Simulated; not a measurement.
{"formula": "C12H14N2O4S", "space_group": "Pc", "property": "electric field gradients and quadrupole couplings", "method": {"name": "r²SCAN+rVV10", "program": "dft", "known_error": "In our tests on 74 crystals, 83 quadrupole couplings of various elements lay typically 10% from the measured ones, and within 25% four times in five, though small ones can be far off."}, "notes": ["The gradients are for atoms at rest. Vzz is the tensor's principal value of largest size. A coupling is the size of eQVzz/h, for the isotope's tabulated quadrupole moment Q (Stone, IAEA, INDC(NDS)-0833, 2021). A site's number counts its element's sites in the structure's order.", "Our tests had no ²H, and no ¹⁴N in a molecule. Where water or a CH₃, NH₃ or NH₄ group turns, a measured coupling is an average, and can be far smaller.", "The remaining notes are on the crystal's structure and ground state.", "In a crystal of molecules, the gap in r²SCAN+rVV10 was typically 35 to 45% narrower than by G₀W₀ in our tests."], "caution": "Some of these results are doubtful; see the notes after them.", "values": {"sites": {"C1": {"Vzz_1e21_V_per_m2": 3.3, "asymmetry": 0.44}, "C2": {"Vzz_1e21_V_per_m2": 2.45, "asymmetry": 0.8}, "C3": {"Vzz_1e21_V_per_m2": 3.34, "asymmetry": 0.84}, "C4": {"Vzz_1e21_V_per_m2": 3.46, "asymmetry": 0.12}, "C5": {"Vzz_1e21_V_per_m2": -1.43, "asymmetry": 0.9}, "C6": {"Vzz_1e21_V_per_m2": 1.86, "asymmetry": 0.27}, "C7": {"Vzz_1e21_V_per_m2": 3.32, "asymmetry": 0.12}, "C8": {"Vzz_1e21_V_per_m2": -3.75, "asymmetry": 0.13}, "C9": {"Vzz_1e21_V_per_m2": 2.27, "asymmetry": 0.34}, "C10": {"Vzz_1e21_V_per_m2": 4.76, "asymmetry": 0.09}, "C11": {"Vzz_1e21_V_per_m2": 0.87, "asymmetry": 0.48}, "C12": {"Vzz_1e21_V_per_m2": 4.03, "asymmetry": 0.85}, "H1": {"Vzz_1e21_V_per_m2": 2.69, "asymmetry": 0.07, "isotope": "2H", "quadrupole_coupling_size_MHz": 0.186, "highest_NQR_line_MHz": 0.143}, "H2": {"Vzz_1e21_V_per_m2": 3.05, "asymmetry": 0.21, "isotope": "2H", "quadrupole_coupling_size_MHz": 0.211, "highest_NQR_line_MHz": 0.169}, "H3": {"Vzz_1e21_V_per_m2": 2.98, "asymmetry": 0.17, "isotope": "2H", "quadrupole_coupling_size_MHz": 0.206, "highest_NQR_line_MHz": 0.164}, "H4": {"Vzz_1e21_V_per_m2": 2.79, "asymmetry": 0.1, "isotope": "2H", "quadrupole_coupling_size_MHz": 0.193, "highest_NQR_line_MHz": 0.149}, "H5": {"Vzz_1e21_V_per_m2": 2.92, "asymmetry": 0.09, "isotope": "2H", "quadrupole_coupling_size_MHz": 0.202, "highest_NQR_line_MHz": 0.156}, "H6": {"Vzz_1e21_V_per_m2": 2.93, "asymmetry": 0.04, "isotope": "2H", "quadrupole_coupling_size_MHz": 0.202, "highest_NQR_line_MHz": 0.154}, "H7": {"Vzz_1e21_V_per_m2": 2.64, "asymmetry": 0.08, "isotope": "2H", "quadrupole_coupling_size_MHz": 0.182, "highest_NQR_line_MHz": 0.141}, "H8": {"Vzz_1e21_V_per_m2": 2.83, "asymmetry": 0.06, "isotope": "2H", "quadrupole_coupling_size_MHz": 0.196, "highest_NQR_line_MHz": 0.15}, "H9": {"Vzz_1e21_V_per_m2": 2.69, "asymmetry": 0.09, "isotope": "2H", "quadrupole_coupling_size_MHz": 0.186, "highest_NQR_line_MHz": 0.143}, "H10": {"Vzz_1e21_V_per_m2": 2.71, "asymmetry": 0.1, "isotope": "2H", "quadrupole_coupling_size_MHz": 0.187, "highest_NQR_line_MHz": 0.145}, "H11": {"Vzz_1e21_V_per_m2": 2.69, "asymmetry": 0.02, "isotope": "2H", "quadrupole_coupling_size_MHz": 0.186, "highest_NQR_line_MHz": 0.14}, "H12": {"Vzz_1e21_V_per_m2": 2.74, "asymmetry": 0.04, "isotope": "2H", "quadrupole_coupling_size_MHz": 0.189, "highest_NQR_line_MHz": 0.144}, "H13": {"Vzz_1e21_V_per_m2": 2.63, "asymmetry": 0.13, "isotope": "2H", "quadrupole_coupling_size_MHz": 0.182, "highest_NQR_line_MHz": 0.142}, "H14": {"Vzz_1e21_V_per_m2": 2.71, "asymmetry": 0.08, "isotope": "2H", "quadrupole_coupling_size_MHz": 0.187, "highest_NQR_line_MHz": 0.144}, "O1": {"Vzz_1e21_V_per_m2": -14.3, "asymmetry": 0.15, "isotope": "17O", "quadrupole_coupling_size_MHz": 8.88, "highest_NQR_line_MHz": 2.65}, "O2": {"Vzz_1e21_V_per_m2": -14.9, "asymmetry": 0.25, "isotope": "17O", "quadrupole_coupling_size_MHz": 9.2, "highest_NQR_line_MHz": 2.73}, "O3": {"Vzz_1e21_V_per_m2": 16.8, "asymmetry": 0.61, "isotope": "17O", "quadrupole_coupling_size_MHz": 10.4, "highest_NQR_line_MHz": 2.94}, "O4": {"Vzz_1e21_V_per_m2": 12.5, "asymmetry": 0.34, "isotope": "17O", "quadrupole_coupling_size_MHz": 7.72, "highest_NQR_line_MHz": 2.27}, "N1": {"Vzz_1e21_V_per_m2": -5.91, "asymmetry": 0.63, "Vzz_axis": "at 87° to the line to its nearest atom, an H", "isotope": "14N", "quadrupole_coupling_size_MHz": 2.92, "highest_NQR_line_MHz": 2.65}, "N2": {"Vzz_1e21_V_per_m2": -6.81, "asymmetry": 0.5, "Vzz_axis": "at 89° to the line to its nearest atom, an H", "isotope": "14N", "quadrupole_coupling_size_MHz": 3.37, "highest_NQR_line_MHz": 2.95}, "S": {"Vzz_1e21_V_per_m2": 20.9, "asymmetry": 0.63, "isotope": "33S", "quadrupole_coupling_size_MHz": 35.2, "highest_NQR_line_MHz": 18.7}}}, "structure": {"cell": {"a": 9.617, "b": 4.675, "c": 14.451, "beta": 107.47}, "sites": [["C", "2a", 0, -0.0248, 0], ["C", "2a", 0.054, 0.2532, 0.151], ["C", "2a", 0.2511, 0.3859, 0.6879], ["C", "2a", 0.3264, 0.1638, 0.8563], ["C", "2a", 0.3351, 0.1837, 0.7618], ["C", "2a", 0.4122, 0.0284, 0.4223], ["C", "2a", 0.4327, 0.0031, 0.7346], ["C", "2a", 0.5104, 0.2033, 0.3943], ["C", "2a", 0.5184, 0.1886, 0.2991], ["C", "2a", 0.597, 0.4133, 0.5508], ["C", "2a", 0.8697, 0.1099, 0.9257], ["C", "2a", 0.9153, 0.3267, 0.8641], ["H", "2a", 0.0743, 0.1172, 0.4642], ["H", "2a", 0.1145, 0.4959, 0.7706], ["H", "2a", 0.1605, 0.3029, 0.0536], ["H", "2a", 0.2535, 0.2991, 0.881], ["H", "2a", 0.4021, 0.0404, 0.4948], ["H", "2a", 0.4386, 0.0151, 0.6611], ["H", "2a", 0.4877, 0.4677, 0.5532], ["H", "2a", 0.5917, 0.3331, 0.2782], ["H", "2a", 0.6334, 0.2134, 0.59], ["H", "2a", 0.6736, 0.4174, 0.0836], ["H", "2a", 0.7963, 0.2138, 0.9605], ["H", "2a", 0.8043, 0.0536, 0.378], ["H", "2a", 0.8479, 0.4299, 0.2556], ["H", "2a", 0.9628, 0.1943, 0.5387], ["O", "2a", 0.0408, 0.4095, 0.8797], ["O", "2a", 0.2776, 0.4157, 0.6099], ["O", "2a", 0.6015, 0.3908, 0.453], ["O", "2a", 0.8064, 0.4238, 0.7912], ["N", "2a", 0.0824, 0.182, 0.0699], ["N", "2a", 0.141, 0.4598, 0.2088], ["S", "2a", 0.9195, 0.0963, 0.1863]], "relaxed_in": "r²SCAN+rVV10", "starting_structure": "a measured one from the Crystallography Open Database"}, "ground_state": {"method": "r²SCAN+rVV10", "program": "dft", "energy_above_hull_meV_per_atom": 179, "magnetic_order": "none"}, "notes_on_the_results": {"notes": ["By Löwdin's projections, N1's p orbital along the axis of Vzz holds 1.54 electrons, and the two across it 1.25 each on average; N2's p orbital along the axis of Vzz holds 1.57 electrons, and the two across it 1.24 each on average. These counts move charge from anions to cations, so they compare only between sites with like neighbours, and to about 0.03 electron. In our tests such counts followed large changes of a gradient, but not always those of about 10%.", "Where the asymmetry is near 1, Vzz's sign and axis say little.", "The remaining notes are on the crystal's structure and ground state.", "Its volume ends 7% smaller than in the measured structure from which it began. The calculation leaves out thermal and zero-point expansion."]}, "run_times": {"this_property": ["r²SCAN+rVV10 single point with electric field gradients (66 atoms, 60 k-points): 29 s on 16 vCPUs (AMD EPYC).", "r²SCAN+rVV10 single point (66 atoms, 60 k-points): 59 s on 16 vCPUs (AMD EPYC).", "Together these used 23 vCPU-minutes."]}}